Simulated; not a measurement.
{"formula": "BaCaAuSi3", "space_group": "Fmmm", "property": "orbital make-up of the electronic states", "method": {"name": "r²SCAN, with Löwdin's projections of the states", "program": "our DFT code", "known_error": "In our tests on 61 crystals, our DFT code and VASP agreed within 0.05 eV on a centre and 1 point on a share nine times in ten, but another choice of orbitals often changes a share by 10 to 60% of itself, and typically moves a centre by 0.1 eV, or by 0.3 for an early metal's d and 0.7 for a metal's p."}, "notes": ["Our DFT code projects the states on free atoms' orbitals, made orthogonal by Löwdin's method, and our own script averages over energy, so counts and shares are approximate.", "A shell's centre is the mean energy of the middle 80% of its filled states, over all its element's atoms, and its marks are the means around their 10% and 90% points. Its count includes its share of the bonds, so a formally empty shell has one too.", "Energies are from the Fermi level, and states are counted down to −12 eV, or −17 for Ba 5p and Si 3p. A shell may have gaps between its marks, so its centre is a mean and needn't be a level. Weight in a distant band can pull a mark far out, and the centre too.", "Densities of states are of both spins, and are converged to about 5%, except beside narrow peaks and in dips. Those at the Fermi level are averaged over about 0.1 eV, so beside a steep edge they take in its tail.", "The rest of the states lies in shells that aren't named, such as most elements' outer s, or in no orbital, as between the atoms. Most metals' empty p shells aren't projected on, so their neighbours' counts and shares take in part of that weight.", "The empty d shells of Ba and Ca are projected on for the shares, and not for the counts.", "The d shells of Ba and Ca are wide enough to take in part of the neighbours' states, so their weight at the Fermi level can be too high.", "These states are calculated without spin–orbit coupling, which would split Au 5d and Ba 5p."], "structure": {"cell": {"a": 8.384, "b": 9.505, "c": 14.447}, "sites": [["Ba", "8h", 0, 0.2487, 0], ["Ca", "8f", 0.25, 0.25, 0.25], ["Au", "8i", 0, 0, 0.33], ["Si", "8i", 0, 0, 0.1645], ["Si", "16n", 0.2461, 0, 0.084]], "relaxed_in": "r²SCAN", "starting_structure": "a calculated one from the Open Quantum Materials Database"}, "values": {"filled_shells": {"Ba 5p": {"electrons_per_atom": 6.0, "centre_eV": -13.31, "lower_mark_eV": -13.6, "upper_mark_eV": -11.6}, "Au 5d": {"electrons_per_atom": 9.6, "centre_eV": -5.33, "lower_mark_eV": -6.5, "upper_mark_eV": -4.0}, "Si 3p": {"electrons_per_atom": 3.4, "centre_eV": -2.96, "lower_mark_eV": -7.4, "upper_mark_eV": -0.7}}, "states_at_the_fermi_level_per_eV_per_atom": 0.14, "mean_states_per_eV_per_atom_in_ranges_from_the_fermi_level": {"−1.5 to 0 eV": 0.41, "−0.3 to 0 eV": 0.25, "0 to 0.3 eV": 0.13, "0 to 1.5 eV": 0.3}, "shares_at_the_fermi_level_percent": {"Si 3p": 46, "Ba 5d": 21, "Ca 3d": 18, "Au 5d": 4, "the rest": 11}, "states_at_the_fermi_level_per_eV_per_atom_of_its_element": {"Ba 5d": 0.18, "Ca 3d": 0.15, "Au 5d": 0.031, "Si 3p": 0.13}}, "ground_state": {"method": "r²SCAN", "program": "our DFT code", "energy_above_hull_meV_per_atom": 33, "magnetic_order": "none"}, "notes_on_the_results": {"notes": ["Within 1.5 eV of the Fermi level the density of states, per eV and atom and averaged over about 0.1 eV, is highest (0.67) at the lower end of that range. Within 1.5 eV of the Fermi level it is lowest (0.12) at +0.10 eV."]}, "run_times": {"this_property": ["Our DFT code, r²SCAN single point with density of states, 2 runs (12 atoms, 6×6×6 k-mesh, 12×12×12 k-mesh for the density of states): 31 to 38 s each on 16 vCPUs (AMD EPYC).", "Of these, the runs added for the analysis of the shells (methods run: r²SCAN) used 10 vCPU-minutes.", "Of these, the runs added for the analysis of the Fermi level (methods run: r²SCAN) used 8.3 vCPU-minutes.", "A calculation may also rest on runs that weren't added for it."]}}